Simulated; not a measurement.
{"formula": "Sr8SbP4", "space_group": "C2/m", "property": "magnetic moments under pressure", "method": {"name": "r²SCAN+rVV10, from cells of slightly less and more volume with the shape and atoms relaxed, at 0 K", "program": "dft", "known_error": "In our tests of r²SCAN on three strongly magnetic metals, the net moment's fall with pressure was within 12% of the measured one in two of them, but three times too small in YFe₂, and in 29 crystals whose d ln m/d ln V was 1 or more, another meta-GGA found no magnetic order in half, and typically differed by a factor of two in the rest."}, "notes": ["The values leave out spin–orbit coupling."], "caution": "The crystal's structure or ground state is in some doubt; see the notes after the results.", "values": {"log_moment_slope_with_log_volume": -0.45, "hydrostatic_bulk_modulus_GPa": 21.1}, "structure": {"cell": {"a": 15.273, "b": 8.958, "c": 10.704, "beta": 133.61}, "sites": [["Sr", "4i", 0.0061, 0, 0.6928], ["Sr", "4i", 0.473, 0, 0.6612], ["Sr", "8j", 0.2324, 0.2262, 0.1661], ["Sb", "2a", 0, 0, 0], ["P", "4h", 0, 0.2561, 0.5], ["P", "4i", 0.281, 0, 0.001]], "relaxed_in": "r²SCAN+rVV10", "starting_structure": "a calculated one from the Alexandria database"}, "ground_state": {"method": "r²SCAN+rVV10", "program": "dft", "energy_above_hull_meV_per_atom": 138, "magnetic_order": "ferromagnetic", "kind_of_order_is_decided_in_this_method": false}, "notes_on_the_results": {"notes": ["With 2% less and more volume (steps of 0.02 in ln V), and the shape and atoms relaxed, in the same magnetic order, the pressure changes by +0.44 and −0.41 GPa, which is a bulk modulus of 21.1 GPa. Each 1% of volume changes a by 0.55%, b by 0.21% and c by 0.50%, and the angles too.", "The integral of the spin density's size, which is 0.07 μB per atom, changes by +0.86% when squeezed and by −0.94% when stretched, so d ln m/d ln V is −0.45. The net moment changes by +0.007 and −0.007 μB per formula unit.", "The remaining notes are on the crystal's structure and ground state.", "The magnetic order is undecided, since no order with opposed spins was tried. DFT often gives a metal weak moments that the real one lacks, so this one's may not be real."]}, "run_times": {"this_property": ["r²SCAN+rVV10 relaxation in a fixed cell, 7 runs (13 atoms, 192 k-points, spin-polarised): from 50 s (1 step) to 2.6 min (3 steps) on 16 vCPUs (Intel Xeon), summing to 12 min."]}}